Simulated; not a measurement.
{"material": "amorphous SiO₂/largely crystalline HfO₂ with an oxide layer of Ti, at 3.6×10¹⁴ cations/cm²", "family": "thinner and thicker dipole layers between amorphous silica and largely crystalline hafnia", "design": {"dopant": "Ti", "codopant": null, "share": 50, "cations": 4}, "added_cations_1e14_per_cm2": {"Ti": 3.63}, "method": "Learned potentials made this structure. NEP89 quenched the two films, and PET-MAD relaxed them, and then, with every mass set to 25 u, melted the middle of the stack at 5000 K, held it at 3200 K for 4.5 ps, cooled it to 1400 K in 9 ps and then to 100 K, and relaxed it. r²SCAN at 500 eV (PAW, Γ point, dipole correction) then relaxed it for up to 12 steps, towards 0.12 eV/Å. Atoms tagged 0 stayed where the potentials put them, and those tagged 2 moved as one body. The undoped stacks' and crystalline oxides' values were calculated beforehand in the DFT code, with the same PAW files. A threshold shift is the vacuum step of a blank, which is the same stack with a layer of HfO₂, less this stack's. The blank's layer has as many cations as this one. What HSE06 adds to the blank is taken from a blank with eight. No cell was tested for whether bonds still join the silica to the hafnia.", "check_against_measurements": "At this dose the method failed its check. With La, Al and Y, mean shifts from the blank were 0.165 V off, where predicting no shift gives 0.166, though the three came out in the measured order. From the stack with no layer, which wasn't the check's zero, they were 0.05 V off. The measured values were interpolated or scaled from other doses, and the other elements and quantities are unchecked at this one. Measured with Ti alone, in other stacks: about +0.25 V for 1 nm of its oxide (Maeng et al., Applied Physics Letters 96, 082905, 2010).", "limits": "There is no silicon channel, gate metal or fixed charge, and the layer was put at the interface by hand. The potentials have no explicit long-range electrostatics. PET-MAD's energies favour large dipoles more than r²SCAN's do, so it probably exaggerates differences between layers. The slab's free faces can set its gap. The melt's height is fixed by an assumed volume for each oxide, which the added thickness mostly repeats.", "note": "This is one small glass. Its step scatters from glass to glass by 0.6 to 1.2 V, depending on the layer, so only the mean of many is a prediction. A state's shares are as the DFT code divides it among the atoms, and another division would give other shares.", "zero_of_the_shifts": "The blank only adds HfO₂ to HfO₂, which should shift nothing, yet its vacuum step lies 0.21 ± 0.05 V from that of the stack with no layer, for an unknown cause. So the zero of these shifts is unsure by about that much, and those from the blank were mostly more negative than the measured ones. This layer's mean shift is negative from the blank and positive from the stack with no layer, so the calculation doesn't show which way it moves a threshold.", "threshold_shift_of_all_cells_V": {"mean": -0.083, "standard_error": 0.065, "cells": 126, "mean_from_the_stack_with_no_layer": 0.122}, "r2SCAN": {"vacuum_step_hafnia_less_silica_eV": -1.722, "slab_gap_eV": 3.406, "highest_filled_state_shares": {"O": 0.95, "Si": 0.01, "Hf": 0.03, "Ti": 0.01}, "lowest_empty_state_shares": {"O": 0.18, "Si": 0.0, "Hf": 0.03, "Ti": 0.79}, "threshold_shift_V": -0.069, "largest_force_left_eV_per_angstrom": 0.092, "dopants": {"Ti": {"effective_coordination_number": 4.17, "oxygen_bond_angstrom": 1.861, "share_of_its_oxygens_on_Si": 0.38, "share_of_its_oxygens_on_Hf": 0.75}}, "Si_O_Si_bridges": 43, "oxygens_on_one_Si": 10, "O_O_bonds": 0}, "structure_from_the_learned_potentials": {"cell_angstrom": [10.5, 10.5, 28.0], "elements": "O Si O O O O O O O O O O O Si Si Si O O Si Si O O O O Si Si O Si Si O Si O Si O O O O Si O Si Si O O O Si O O O O O Si O O O O O O O Si O Si O Si O O Si Si Si Si O O O O Hf O O O Hf O O O Hf O O Hf O O Hf Hf O O Hf O O O O Hf O O O O Hf Hf O Hf O Hf Hf O Hf O O O Hf O O Hf O O Hf O O O Hf Hf O Hf O O O O Hf Hf O O Hf O O O O O Hf O O O O O Ti O Ti O O Ti Ti O O", "tags": "100110001110111100110010000011100110110001111101011010011110000111001100121121222111221122211111122121222221211212221121221121112212211221112221111111111111", "positions_angstrom": [[9.086, 7.769, 12.843], [8.002, 7.991, 6.148], [7.133, 3.147, 7.519], [7.823, 6.563, 9.578], [0.218, 4.784, 12.274], [8.863, 3.274, 5.611], [6.727, 7.056, 5.761], [1.797, 2.548, 8.598], [0.801, 7.32, 11.645], [7.61, 7.068, 14.877], [3.24, 7.809, 9.921], [3.029, 1.208, 6.684], [0.058, 9.855, 12.161], [6.912, 0.543, 13.541], [9.87, 3.55, 11.68], [9.169, 7.202, 14.368], [7.755, 9.486, 5.486], [6.931, 1.698, 5.262], [3.692, 6.6, 13.86], [4.374, 9.34, 12.676], [6.109, 5.636, 7.894], [7.339, 0.576, 7.622], [10.423, 3.52, 10.17], [2.779, 5.827, 8.5], [5.842, 5.8, 6.307], [6.678, 1.872, 8.389], [9.803, 2.257, 8.067], [6.895, 0.259, 6.064], [4.385, 8.91, 9.633], [2.278, 5.958, 13.425], [1.387, 5.869, 12.063], [10.271, 7.116, 8.279], [10.006, 3.238, 6.748], [3.242, 9.797, 13.798], [3.301, 7.333, 15.258], [5.298, 10.439, 6.066], [5.013, 5.822, 10.15], [7.13, 2.568, 11.444], [10.113, 4.796, 7.194], [2.876, 5.554, 6.9], [8.895, 7.682, 8.937], [7.049, 2.175, 9.894], [8.254, 3.724, 11.696], [4.368, 9.725, 11.074], [10.063, 8.382, 11.7], [1.955, 1.263, 12.493], [8.03, 8.326, 7.733], [4.83, 5.468, 14.233], [1.516, 6.285, 6.315], [8.036, 10.186, 14.265], [0.55, 0.867, 11.826], [4.183, 9.732, 8.232], [7.448, 1.147, 12.142], [0.881, 2.665, 6.099], [4.234, 6.1, 6.176], [9.358, 8.54, 10.237], [4.328, 7.693, 12.824], [5.704, 10.024, 13.25], [3.424, 6.198, 9.911], [3.01, 3.944, 6.706], [10.464, 6.344, 6.855], [6.355, 4.455, 5.492], [4.367, 0.51, 7.269], [10.075, 2.085, 12.355], [0.488, 0.944, 10.187], [6.219, 6.524, 9.26], [2.219, 2.569, 7.018], [7.271, 3.165, 5.906], [0.374, 2.27, 9.276], [5.772, 8.101, 9.333], [9.401, 7.14, 5.849], [5.075, 1.674, 8.172], [9.909, 5.783, 14.501], [9.169, 10.158, 22.31], [6.548, 1.86, 14.462], [0.248, 7.34, 19.102], [5.669, 8.694, 20.917], [8.956, 0.65, 18.588], [2.169, 0.917, 20.73], [2.17, 3.443, 20.918], [7.419, 0.951, 22.686], [3.311, 6.793, 17.289], [6.962, 4.257, 14.634], [4.791, 9.261, 16.267], [7.418, 7.576, 21.206], [3.917, 6.202, 22.678], [6.939, 10.252, 18.334], [5.673, 1.392, 18.618], [2.169, 10.16, 22.311], [3.92, 9.01, 22.738], [9.167, 0.912, 20.727], [5.565, 8.819, 18.113], [3.9, 2.676, 14.297], [0.522, 0.497, 14.783], [3.763, 2.385, 19.127], [7.006, 7.497, 18.959], [0.262, 4.695, 15.893], [3.919, 0.952, 22.681], [2.169, 8.692, 20.919], [7.558, 2.075, 19.125], [5.67, 6.168, 20.725], [2.342, 4.099, 18.719], [3.919, 2.327, 21.211], [9.169, 3.438, 20.922], [5.669, 4.911, 22.307], [7.416, 3.762, 22.736], [3.917, 7.578, 21.208], [2.078, 1.712, 14.444], [7.418, 9.01, 22.733], [6.039, 5.733, 18.663], [5.382, 6.869, 16.872], [0.42, 3.759, 22.736], [8.639, 1.284, 16.644], [5.67, 10.161, 22.31], [9.17, 8.689, 20.918], [0.416, 6.2, 22.686], [9.484, 10.242, 15.532], [4.076, 7.675, 18.979], [9.172, 6.161, 20.726], [2.373, 0.993, 18.254], [2.163, 6.166, 20.728], [3.92, 3.761, 22.736], [0.419, 1.061, 18.779], [9.39, 5.318, 18.788], [0.418, 7.572, 21.212], [2.508, 5.433, 10.983], [7.518, 3.02, 16.219], [1.049, 3.323, 14.772], [0.42, 9.009, 22.738], [7.418, 6.203, 22.678], [4.053, 5.126, 18.37], [2.168, 4.91, 22.31], [7.418, 2.324, 21.212], [9.303, 3.857, 16.934], [7.576, 4.731, 19.281], [0.419, 2.324, 21.21], [5.669, 3.444, 20.916], [9.714, 6.361, 17.074], [4.243, 10.413, 18.527], [9.611, 9.472, 17.54], [5.672, 0.918, 20.729], [9.169, 4.909, 22.31], [0.417, 0.949, 22.682], [1.968, 8.431, 17.06], [5.833, 2.474, 17.021], [5.73, 3.135, 12.059], [6.903, 4.955, 16.913], [6.394, 5.902, 15.439], [10.001, 8.262, 15.304], [0.13, 7.921, 17.428], [2.66, 0.522, 16.259], [1.987, 2.752, 17.403], [3.178, 9.356, 15.618], [5.408, 3.384, 13.819], [1.795, 5.47, 17.113], [0.425, 4.221, 19.246]]}, "structure_after_r2SCAN": {"cell_angstrom": [10.5, 10.5, 28.0], "elements": "O Si O O O O O O O O O O O Si Si Si O O Si Si O O O O Si Si O Si Si O Si O Si O O O O Si O Si Si O O O Si O O O O O Si O O O O O O O Si O Si O Si O O Si Si Si Si O O O O Hf O O O Hf O O O Hf O O Hf O O Hf Hf O O Hf O O O O Hf O O O O Hf Hf O Hf O Hf Hf O Hf O O O Hf O O Hf O O Hf O O O Hf Hf O Hf O O O O Hf Hf O O Hf O O O O O Hf O O O O O Ti O Ti O O Ti Ti O O", "tags": "100110001110111100110010000011100110110001111101011010011110000111001100121121222111221122211111122121222221211212221121221121112212211221112221111111111111", "positions_angstrom": [[9.081, 7.897, 12.854], [8.002, 7.991, 6.148], [7.133, 3.147, 7.519], [7.824, 6.568, 9.579], [0.212, 4.879, 12.269], [8.863, 3.274, 5.611], [6.727, 7.056, 5.761], [1.797, 2.548, 8.598], [0.806, 7.411, 11.655], [7.665, 7.219, 14.932], [3.253, 7.83, 9.926], [3.029, 1.208, 6.684], [0.067, 9.94, 12.166], [6.909, 0.684, 13.561], [9.881, 3.64, 11.657], [9.211, 7.377, 14.39], [7.755, 9.486, 5.486], [6.931, 1.698, 5.262], [3.697, 6.743, 13.893], [4.385, 9.455, 12.672], [6.109, 5.636, 7.894], [7.339, 0.576, 7.622], [10.447, 3.585, 10.153], [2.779, 5.827, 8.5], [5.842, 5.8, 6.307], [6.678, 1.872, 8.389], [9.803, 2.257, 8.067], [6.895, 0.259, 6.064], [4.398, 8.929, 9.636], [2.297, 6.089, 13.432], [1.391, 5.962, 12.077], [10.271, 7.116, 8.279], [10.006, 3.238, 6.748], [3.232, 9.92, 13.771], [3.313, 7.5, 15.278], [5.298, 10.439, 6.066], [5.01, 5.837, 10.145], [7.14, 2.647, 11.429], [10.113, 4.796, 7.194], [2.876, 5.554, 6.9], [8.895, 7.682, 8.937], [7.041, 2.198, 9.893], [8.263, 3.809, 11.646], [4.391, 9.778, 11.058], [10.067, 8.47, 11.694], [1.959, 1.387, 12.49], [8.03, 8.326, 7.733], [4.832, 5.614, 14.28], [1.516, 6.285, 6.315], [8.01, 10.333, 14.329], [0.55, 0.96, 11.845], [4.183, 9.732, 8.232], [7.477, 1.246, 12.157], [0.881, 2.665, 6.099], [4.234, 6.1, 6.176], [9.352, 8.565, 10.23], [4.357, 7.813, 12.854], [5.688, 10.182, 13.261], [3.424, 6.216, 9.909], [3.01, 3.944, 6.706], [10.464, 6.344, 6.855], [6.355, 4.455, 5.492], [4.367, 0.51, 7.269], [10.079, 2.188, 12.364], [0.468, 1.006, 10.211], [6.22, 6.534, 9.257], [2.219, 2.569, 7.018], [7.271, 3.165, 5.906], [0.37, 2.311, 9.277], [5.78, 8.113, 9.338], [9.401, 7.14, 5.849], [5.075, 1.674, 8.172], [9.996, 5.982, 14.52], [9.225, 10.446, 22.331], [6.581, 2.035, 14.45], [0.297, 7.602, 19.126], [5.724, 8.983, 20.938], [8.992, 0.884, 18.598], [2.225, 1.206, 20.751], [2.226, 3.731, 20.94], [7.475, 1.24, 22.707], [3.357, 7.028, 17.319], [6.993, 4.439, 14.635], [4.783, 9.461, 16.267], [7.474, 7.864, 21.228], [3.973, 6.491, 22.699], [6.981, 10.502, 18.348], [5.721, 1.646, 18.636], [2.225, 10.448, 22.333], [3.976, 9.299, 22.759], [9.223, 1.2, 20.748], [5.605, 9.074, 18.107], [3.931, 2.826, 14.289], [0.515, 0.707, 14.792], [3.827, 2.637, 19.142], [7.052, 7.761, 18.978], [0.33, 4.888, 15.917], [3.975, 1.24, 22.703], [2.225, 8.981, 20.94], [7.606, 2.337, 19.137], [5.726, 6.457, 20.746], [2.414, 4.319, 18.725], [3.975, 2.616, 21.232], [9.225, 3.726, 20.943], [5.725, 5.2, 22.328], [7.472, 4.05, 22.758], [3.973, 7.867, 21.23], [2.089, 1.897, 14.426], [7.474, 9.298, 22.754], [6.09, 5.998, 18.693], [5.429, 7.097, 16.898], [0.476, 4.047, 22.758], [8.696, 1.505, 16.662], [5.726, 10.449, 22.331], [9.226, 8.978, 20.94], [0.472, 6.488, 22.708], [9.489, 10.439, 15.553], [4.128, 7.947, 18.998], [9.228, 6.45, 20.747], [2.423, 1.209, 18.241], [2.219, 6.455, 20.749], [3.975, 4.05, 22.757], [0.482, 1.195, 18.757], [9.465, 5.565, 18.833], [0.474, 7.861, 21.233], [2.499, 5.489, 11.0], [7.556, 3.23, 16.222], [1.102, 3.523, 14.776], [0.475, 9.297, 22.759], [7.474, 6.491, 22.699], [4.102, 5.389, 18.439], [2.224, 5.199, 22.331], [7.474, 2.613, 21.233], [9.337, 4.085, 16.925], [7.643, 5.014, 19.293], [0.475, 2.612, 21.232], [5.725, 3.733, 20.937], [9.792, 6.572, 17.104], [4.298, 10.659, 18.521], [9.596, 9.675, 17.552], [5.727, 1.207, 20.751], [9.225, 5.198, 22.331], [0.473, 1.238, 22.703], [1.997, 8.648, 17.066], [5.875, 2.649, 16.996], [5.755, 3.241, 12.06], [6.869, 5.117, 16.937], [6.409, 6.068, 15.46], [10.028, 8.467, 15.304], [0.158, 8.158, 17.44], [2.684, 0.726, 16.234], [2.031, 2.958, 17.423], [3.178, 9.554, 15.599], [5.439, 3.541, 13.814], [1.876, 5.662, 17.127], [0.486, 4.434, 19.252]]}, "run_times": ["melt and quench of 2 cells with the learned potential PET-MAD, 64 runs (156 atoms): 2,020 to 5,730 s each on 4 vCPUs (AMD EPYC, Intel Xeon).", "r²SCAN relaxation, 128 runs (156 atoms): 102 to 724 s each on 16 vCPUs (AMD EPYC, Intel Xeon).", "HSE06 single point, 4 runs (156 atoms): 364 to 575 s each on 16 vCPUs (AMD EPYC)."]}